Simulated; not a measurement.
{"formula": "B0.967In0.033P", "space_group": "P6_3mc", "property": "random alloy", "of": {"alloy": "B1-xInxP", "x": 0.033}, "method": {"name": "r²SCAN on a special quasirandom cell of 120 atoms, at 0 K and without the entropy of mixing; the gap is HSE06's without spin–orbit coupling, self-consistent on one k-point, plus what a dense mesh adds in the end members, and with degenerate band edges averaged", "program": "The DFT code, and icet 4.0 for the arrangement", "known_error": "In our tests on 14 alloys of tetrahedral semiconductors, the gap (with spin–orbit coupling, where that was calculated) was on average 0.2 eV narrower than the measured one (mostly at low temperature)."}, "notes": ["In our tests two codes' mixing energies differed by up to 1.3 meV per atom, which here would be 0.08 eV in the interaction parameter.", "The cell holds only 2 In atoms, so it is a rough stand-in for a random alloy, above all for the bowing.", "The distances are means over each shared site's 4 nearest atoms."], "values": {"band_gap_eV": 1.71, "band_gap_with_spin_orbit_eV": 1.71, "gap_type": "indirect", "valence_top_at": "Γ", "conduction_bottom_at": "K", "least_direct_gap_at_the_points_calculated_eV": 4.2, "gaps_to_the_conduction_edge_at_other_points_eV": {"M": 1.85}, "bowing_at_this_x_eV": 1.28, "end_members_gaps_in_this_structure_eV": {"BP": 1.7, "InP": 1.42}, "mixing_energy_meV_per_atom": 63.2, "interaction_parameter_eV_per_shared_site": 3.924, "formation_energy_eV_per_atom": -0.404, "density_g_per_cm3": 3.12, "volume_Å3_per_atom": 12.04, "volume_above_vegards_law_percent": 0.1, "mean_nearest_neighbour_distances_Å": {"B–P": 1.98, "In–P": 2.34}}, "structure": {"cell": {"a": 3.224, "c": 5.352}, "sites": [[{"B": 0.967, "In": 0.033}, "2b", "1/3", "2/3", 0], ["P", "2b", "1/3", "2/3", 0.3739]], "relaxed_in": "r²SCAN", "starting_structure": "one between the relaxed BP and InP, both begun in the structure of BP, which is a calculated one from the Materials Project"}, "ground_state": {"method": "r²SCAN", "program": "dft", "energy_above_hull_meV_per_atom": 77}, "notes_on_the_results": {"notes": ["The bowing is of the gap from Γ to K, which is 1.70 eV in BP and 3.25 in InP.", "Among measured and predicted phases the hull is of BP (F-43m) and InP (F-43m), and lies 14 meV per atom below the end members in this structure, from which the mixing energy is taken.", "The structure is the supercell's average, in BP's symmetry, and the atoms lie up to 0.38 Å from its sites. A learned potential took the relaxation's first steps, and DFT finished it.", "The formation energy is relative to α-rhombohedral B, tetragonal In and black P (measured enthalpies usually start from red P or else from white P, which lies higher)."]}, "run_times": {"this_property": ["r²SCAN single point, 2 runs (4 atoms): 3 s (245 k-points, spin-polarised) and 4 s (1,008 k-points) on 4 vCPUs.", "r²SCAN relaxation (4 atoms, 245 k-points, 5 steps): 4 s on 4 vCPUs (Intel Xeon 6975P-C).", "r²SCAN single point with band energies, 2 runs (4 atoms, 245 k-points): 4 s (bands at 12 k-points) and 7 s (bands at 126 k-points) on 4 vCPUs (Intel Xeon).", "The learned potential PET-MAD, first guess at the structure, which DFT may not use (4 atoms): 12 s on 4 vCPUs (AMD EPYC).", "r²SCAN single point, 4 runs (4 atoms): from 3 s (144 k-points, spin-polarised) to 6 s (240 k-points) on 4 vCPUs (AMD EPYC), summing to 15 s.", "r²SCAN relaxation (4 atoms, 144 k-points, 5 steps): 4 s on 4 vCPUs (AMD EPYC).", "r²SCAN relaxation (120 atoms, 2×2×2 k-mesh, 6 steps): 45 s on 16 vCPUs (AMD EPYC).", "r²SCAN single point with band energies, 4 runs (4 atoms): from 2 s (30 k-points, bands at 3 k-points) to 4 s (144 k-points, bands at 64 k-points) on 4 vCPUs (AMD EPYC), summing to 12 s.", "r²SCAN single point with band energies (120 atoms, 1 k-point, bands at 4 k-points): 17 s on 16 vCPUs (AMD EPYC).", "The learned potential PET-MAD, relaxations of the shaken end members, with the choice of their supercell (120 atoms): 48 s on 4 vCPUs (AMD EPYC).", "HSE06 single point with band energies, 4 runs (4 atoms, bands at 3 k-points): from 4 s to 16 s (both of those: 30 k-points) on 16 vCPUs (AMD EPYC), summing to 43 s.", "icet and the learned potential PET-MAD, search for a special quasirandom structure, and its relaxation to start DFT from (120 atoms): 46 s on 4 vCPUs (AMD EPYC).", "r²SCAN+SOC single point with band energies, 2 runs (4 atoms, 30 k-points, bands at 3 k-points): 3 to 5 s each on 4 vCPUs (AMD EPYC).", "HSE06 single point with unfolded bands (120 atoms, 1 k-point, bands at 3 k-points): 9.8 min on 16 vCPUs (AMD EPYC).", "Together these used 3.3 vCPU-hours.", "Its runs, timed or not, include those on its pure end members."]}}